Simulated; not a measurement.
{"formula": "Zr5ZnIn3", "space_group": "P6_3/mcm", "property": "electric field gradients and quadrupole couplings", "method": {"name": "r²SCAN", "program": "dft", "known_error": "In our tests on 74 crystals, none a known magnet or with a U, 83 quadrupole couplings lay typically 10% from the measured ones, but small ones can be far off, and in four salts with nearly degenerate d orbitals Fe's Mössbauer splittings were mostly 1.6 to 3 times too large."}, "notes": ["The gradients are for atoms at rest. Vzz is the tensor's principal value of largest size. A coupling is the size of eQVzz/h, for the isotope's tabulated quadrupole moment Q (Stone, IAEA, INDC(NDS)-0833, 2021). A site's number counts its element's sites in the structure's order.", "Spin–orbit coupling is left out, which can move the gradients at and beside In. In our tests it moved some heavy elements' by next to nothing, and Bi's in Bi₂Se₃ by over half."], "caution": "Some of these results are doubtful; see the notes after them.", "structure": {"cell": {"a": 8.71, "c": 5.931}, "sites": [["Zr", "4d", "1/3", "2/3", 0], ["Zr", "6g", 0.2703, 0, 0.25], ["Zn", "2b", 0, 0, 0], ["In", "6g", 0.6198, 0, 0.25]], "relaxed_in": "r²SCAN", "starting_structure": "a guess, made by putting other elements into another crystal's structure, and relaxing or resizing it with learned potentials"}, "values": {"sites": {"Zr1": {"Vzz_1e21_V_per_m2": 2.0, "asymmetry": 0.0, "isotope": "91Zr", "quadrupole_coupling_size_MHz": 8.52, "highest_NQR_line_MHz": 2.55}, "Zr2": {"Vzz_1e21_V_per_m2": -3.69, "asymmetry": 0.84, "isotope": "91Zr", "quadrupole_coupling_size_MHz": 15.7, "highest_NQR_line_MHz": 4.26}, "Zn": {"Vzz_1e21_V_per_m2": -0.53, "asymmetry": 0.0, "isotope": "67Zn", "quadrupole_coupling_size_MHz": 1.56, "highest_NQR_line_MHz": 0.469}, "In": {"Vzz_1e21_V_per_m2": -7.85, "asymmetry": 0.35, "Vzz_axis": "at right angles to c", "isotope": "115In", "quadrupole_coupling_size_MHz": 146, "highest_NQR_line_MHz": 24.2}}}, "ground_state": {"method": "r²SCAN", "program": "dft", "energy_above_hull_meV_per_atom": 0, "magnetic_order": "antiferromagnetic"}, "notes_on_the_results": {"notes": ["By Löwdin's projections, In's p orbital along the axis of Vzz holds 0.94 electrons, and the two across it 0.86 each on average. These counts move charge from anions to cations, so they compare only between sites with like neighbours, and to about 0.03 electron. In our tests an imbalance of under 0.2 electron followed the gradient poorly.", "At Zr1, Zr2 and Zn, a coarser mesh of k-points may change the gradient by up to a quarter, or by 0.04 × 10²¹ V/m² where it is small.", "The gradients are those of the magnetic state, whose order, uneven filling of the orbitals or slight distortion can give a site a gradient or an asymmetry that the structure's symmetry forbids. Where it makes a site's atoms differ, the largest is given. Vzz runs from −7.85 to −7.27 at In and from −3.69 to −3.44 at Zr2. An NQR line leaves out the hyperfine field of that order, which would split it.", "Where the asymmetry is near 1, Vzz's sign and axis say little.", "The remaining notes are on the crystal's structure and ground state.", "Only some starts reach its moments, and DFT often gives such a metal moments that the real one lacks, so this one's may not be real.", "In its magnetic order, a distortion shifts atoms by up to 0.01 Å, which is averaged out in the structure that is given."]}, "run_times": {"this_property": ["r²SCAN single point with electric field gradients, 2 runs (36 atoms, spin-polarised): 89 s (100 k-points) and 1.8 min (180 k-points) on 16 vCPUs (AMD EPYC).", "r²SCAN single point (36 atoms, 180 k-points, spin-polarised): 4.8 min on 16 vCPUs (Intel Xeon).", "Together these used 2.2 vCPU-hours."]}}